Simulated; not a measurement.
{"formula": "CsRbGeSe3", "space_group": "C2/m", "property": "electric field gradients and quadrupole couplings", "method": {"name": "r²SCAN+rVV10", "program": "dft", "known_error": "In our tests on 74 crystals, 83 quadrupole couplings of various elements lay typically 10% from the measured ones, and within 25% four times in five, though small ones can be far off."}, "notes": ["The gradients are for atoms at rest. Vzz is the tensor's principal value of largest size. A coupling is the size of eQVzz/h, for the isotope's tabulated quadrupole moment Q (Stone, IAEA, INDC(NDS)-0833, 2021). A site's number counts its element's sites in the structure's order.", "The remaining notes are on the crystal's structure and ground state.", "The gap in r²SCAN+rVV10 is typically 20 to 30% too narrow, by our tests."], "values": {"sites": {"Cs": {"Vzz_1e21_V_per_m2": 5.43, "asymmetry": 0.13, "isotope": "133Cs", "quadrupole_coupling_size_MHz": 0.451, "highest_NQR_line_MHz": 0.096}, "Rb": {"Vzz_1e21_V_per_m2": 2.7, "asymmetry": 0.4, "Vzz_axis": "at 41° to its shortest bond (to Se)", "isotope": "87Rb", "quadrupole_coupling_size_MHz": 8.7, "highest_NQR_line_MHz": 4.46}, "Ge": {"Vzz_1e21_V_per_m2": -8.22, "asymmetry": 0.76, "isotope": "73Ge", "quadrupole_coupling_size_MHz": 39.0, "highest_NQR_line_MHz": 6.18}, "Se1": {"Vzz_1e21_V_per_m2": -33.2, "asymmetry": 0.49}, "Se2": {"Vzz_1e21_V_per_m2": 40.4, "asymmetry": 0.14}, "Se3": {"Vzz_1e21_V_per_m2": 39.2, "asymmetry": 0.11}}}, "structure": {"cell": {"a": 14.046, "b": 7.239, "c": 10.212, "beta": 125.55}, "sites": [["Cs", "4i", 0.1992, 0, 0.8226], ["Rb", "4i", 0.4156, 0, 0.6376], ["Ge", "4i", 0.1212, 0, 0.1883], ["Se", "4g", 0, 0.2467, 0], ["Se", "4i", 0.1143, 0, 0.4073], ["Se", "4i", 0.3037, 0, 0.2397]], "relaxed_in": "r²SCAN+rVV10", "starting_structure": "a calculated one, made by putting other elements into a structure from the Materials Project or the Crystallography Open Database and relaxing it with the learned potential PET-OMat"}, "ground_state": {"method": "r²SCAN+rVV10", "program": "dft", "energy_above_hull_meV_per_atom": 0, "magnetic_order": "none"}, "run_times": {"this_property": ["r²SCAN+rVV10 single point with electric field gradients (12 atoms, 100 k-points): 12 s on 16 vCPUs (AMD EPYC)."]}}